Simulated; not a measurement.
{"formula": "La6Ru2PdBr3", "space_group": "C2/m", "property": "orbital make-up of the electronic states", "method": {"name": "r²SCAN+rVV10, with Löwdin's projections of the states", "program": "our DFT code", "known_error": "In our tests on 61 crystals, our DFT code and VASP agreed within 0.05 eV on a centre and 1 point on a share nine times in ten, but another choice of orbitals often changes a share by 10 to 60% of itself, and typically moves a centre by 0.1 eV, or by 0.3 for an early metal's d and 0.7 for a metal's p."}, "notes": ["Our DFT code projects the states on free atoms' orbitals, made orthogonal by Löwdin's method, and our own script averages over energy, so counts and shares are approximate.", "A shell's centre is the mean energy of the middle 80% of its filled states, over all its element's atoms, and its marks are the means around their 10% and 90% points. Its count includes its share of the bonds, so a formally empty shell has one too.", "Energies are from the Fermi level, and states are counted down to −12 eV, or −17 for La 5d and Br 4p. A shell may have gaps between its marks, so its centre is a mean and needn't be a level. Weight in a distant band can pull a mark far out, and the centre too.", "Densities of states are of both spins, and are converged to about 5%, except beside narrow peaks and in dips. Those at the Fermi level are averaged over about 0.1 eV, so beside a steep edge they take in its tail.", "The rest of the states lies in shells that aren't named, such as most elements' outer s, or in no orbital, as between the atoms. Most metals' empty p shells aren't projected on, so their neighbours' counts and shares take in part of that weight.", "The d shell of La is wide enough to take in part of the neighbours' states, so its weight in the filled states and at the Fermi level can be too high.", "The f shell of La is empty in the free atom, so its count is mixed in from other states, and its weight in the filled states and at the Fermi level depends much on the projection.", "These states are calculated without spin–orbit coupling, which would split Br 4p."], "structure": {"cell": {"a": 19.637, "b": 4.146, "c": 9.268, "beta": 111.16}, "sites": [["La", "4i", 0.1588, 0, 0.1174], ["La", "4i", 0.1794, 0, 0.5572], ["La", "4i", 0.4816, 0, 0.7635], ["Ru", "4i", 0.3386, 0, 0.669], ["Pd", "2a", 0, 0, 0], ["Br", "2c", 0, 0, 0.5], ["Br", "4i", 0.3325, 0, 0.166]], "relaxed_in": "r²SCAN+rVV10", "starting_structure": "a calculated one from the Alexandria database"}, "values": {"filled_shells": {"La 5d": {"electrons_per_atom": 2.0, "centre_eV": -2.0, "lower_mark_eV": -5.2, "upper_mark_eV": -0.3}, "La 4f": {"electrons_per_atom": 0.2, "centre_eV": -1.98, "lower_mark_eV": -4.1, "upper_mark_eV": -0.5}, "Ru 4d": {"electrons_per_atom": 7.4, "centre_eV": -1.96, "lower_mark_eV": -2.7, "upper_mark_eV": -1.4}, "Pd 4d": {"electrons_per_atom": 9.2, "centre_eV": -3.77, "lower_mark_eV": -4.1, "upper_mark_eV": -3.3}, "Br 4p": {"electrons_per_atom": 5.3, "centre_eV": -5.57, "lower_mark_eV": -6.1, "upper_mark_eV": -4.7}}, "states_at_the_fermi_level_per_eV_per_atom": 0.37, "mean_states_per_eV_per_atom_in_ranges_from_the_fermi_level": {"−1.5 to 0 eV": 0.53, "−0.3 to 0 eV": 0.46, "0 to 0.3 eV": 0.29, "0 to 1.5 eV": 0.78}, "shares_at_the_fermi_level_percent": {"La 5d": 67, "La 4f": 5, "Ru 4d": 5, "Br 4p": 2, "Pd 4d": 1, "the rest": 20}, "states_at_the_fermi_level_per_eV_per_atom_of_its_element": {"La 5d": 0.5, "La 4f": 0.039, "Ru 4d": 0.11, "Pd 4d": 0.025, "Br 4p": 0.03}}, "ground_state": {"method": "r²SCAN+rVV10", "program": "our DFT code", "energy_above_hull_meV_per_atom": 0, "magnetic_order": "none"}, "notes_on_the_results": {"notes": ["Within 1.5 eV of the Fermi level the density of states, per eV and atom and averaged over about 0.1 eV, is highest (1.51) at +1.35 eV. Within 1.5 eV of the Fermi level it is lowest (0.15) at −0.95 eV."]}, "run_times": {"this_property": ["Our DFT code, r²SCAN+rVV10 single point with density of states (12 atoms, 324 k-points, 2,048-point k-mesh for the density of states): 5.0 min on 16 vCPUs (Intel Xeon)."]}}